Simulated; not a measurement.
{"formula": "Ge3N4", "space_group": "P6_3/m", "property": "barrier to an ion's migration", "of": {"ion": "N", "charge": -3, "mechanism": "vacancy", "path": "the easiest"}, "method": {"name": "r²SCAN in a supercell, on paths from nudged elastic bands in the learned potential PET-MAD", "program": "The DFT code, with UPET 0.3.1 and ASE 3.30 for the paths", "known_error": "Ions with a charge of over 2, whose supercells err more, weren't tested against measurements, but plain r²SCAN missed 15 measured barriers of other vacancies by 0.12 eV on average."}, "notes": ["The remaining notes are on the crystal's structure and ground state.", "The gap in r²SCAN is typically 20 to 30% too narrow, by our tests."], "values": {"barrier_eV": null}, "structure": {"cell": {"a": 8.044, "c": 3.08}, "sites": [["Ge", "6h", 0.1714, 0.4063, 0.25], ["N", "2c", "1/3", "2/3", 0.25], ["N", "6h", 0.3306, 0.3028, 0.25]], "relaxed_in": "r²SCAN", "starting_structure": "a calculated one from the Materials Project"}, "ground_state": {"method": "r²SCAN", "program": "dft", "energy_above_hull_meV_per_atom": 0, "magnetic_order": "none"}, "notes_on_the_results": {"notes": ["No barrier is given, since with the charge of N as a simple ion, the vacancy's supercell has no gap left, so either that isn't its charge or the supercell is too small.", "The search ran in the learned potential PET-MAD, in a supercell of 84 atoms that repeats every 10.1 Å, with the crystal's lattice held. The vacancy is made by removing N³⁻, against a uniform background charge. N has covalent bonds here, so a real vacancy may take a lower charge.", "As the potential relaxes it in this supercell, without DFT, the vacancy is lowest at N2. It is 0.03 eV higher at N1. In r²SCAN, N2 is the lowest, and N1 is 0.24 eV higher.", "Energies are counted from the vacancy's lowest form, and the potential's values, in the same supercell, are in brackets. Those values and all of the potential's other figures below come from structures that the potential relaxed and DFT didn't. The vacancy's hop calculated in r²SCAN is one from N2 to N2, of 2.98 Å, with its saddle at 2.24 eV (3.30).", "DFT's steps broke off before they had settled the saddle at 2.24 eV, so that energy is only the last step's, and is no result. The potential's own energies, on structures that it relaxed and DFT didn't, give 3.30 eV in this supercell. Taken as they stand, DFT's give a path along c at 2.24 eV. That figure comes from a run that broke down, so it is no result.", "In the supercell the potential has 3.30 eV for the saddle that limits its own easiest path, and on the same structures, with no atom moved, a second potential, PET-OMat, has 2.87 eV."]}, "run_times": {"this_property": ["The learned potential PET-MAD, relaxations and nudged elastic bands for a vacancy's hops, then single points of the smaller cell in PET-OMat (83 atoms, at least 6 paths, minima and saddles relaxed again with 167 atoms): 30 min on 16 vCPUs (AMD EPYC).", "The learned potential PET-MAD, finite-difference Hessian to precondition DFT's steps, 3 runs (83 atoms): 55 to 57 s each on 4 vCPUs (Intel Xeon), summing to 2.8 min.", "r²SCAN single point, 15 runs (83 atoms, 1 k-point, charged cell): 25 to 50 s each on 4 vCPUs (AMD EPYC), summing to 7.9 min.", "Together these used 8.7 vCPU-hours."]}}